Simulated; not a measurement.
{"material": "P6₃/mmc Er(0001) on P-3m1 Ta₂C(0001)", "family": "joints between two conductors", "design": {"substrate": "Ta2C", "film": "Er", "fit": 1}, "method": "One abrupt interface between two stoichiometric slabs in vacuum, at 0 K, with the film strained to the substrate. Indices are on the axes of each space group's standard setting. Each crystal was relaxed beforehand in r²SCAN+rVV10 in VASP. The learned potential PET-MAD ranked its faces and endings, and with D3 chose the arrangement, and but for magnetic metals and some other magnets set the film's thinning and inner displacements and each slab's far face, which DFT holds as they are. r²SCAN+rVV10 in our DFT code (PAW, 480 eV, dipole correction) relaxed up to 6 Å on each side of the interface, and the same atoms of each slab alone, for up to three pairs of endings. The values are those of the pair with the highest work of separation less the cost of its two cuts, which is the potential's less what the bare slabs gain in DFT.", "check_against_measurements": {"summary": "The works were compared with published values for 30 pairs. The 6 pairs of solid elements, whose values rest on estimated surface energies, were 0.27 J/m² off (root mean square), but the 24 of a metal on a carbide, nitride or boride, mostly measured as liquid drops and then raised by 28% (the median by which the solid metals' calculated surface energies exceed their liquids' measured surface tensions), were 1.3 J/m² too high on average, and their differences hardly beat predicting none (1.15 against 1.26 J/m²). The work functions of 41 faces, nearly all of elements, were 0.31 eV off, and 0.11 eV too low on average. Works between other compounds, and the distance, are unchecked. About a fifth of the library was added after this comparison: most of its magnets, ordered alloys and semimetals, every crystal of over 24 atoms, and those with Pr, Nd or a noble gas.", "properties": {"work of separation": {"bar": "missed, with an error in a change of 1.18 J/m², against a bar of 0.45 and 1.44 for predicting no change", "least_change_taken_as_resolved": "1.45 J/m²"}, "contact potential": {"bar": "missed, with an error in a change of 0.41 eV, against a bar of 0.30 and 0.82 for predicting no change", "least_change_taken_as_resolved": "0.45 eV"}}}, "known_limit": "Where our DFT code holds a lanthanide's 4f shell in the core, it uses pslibrary's PAW files with an added f projector. That projector was set by agreement with VASP, so a repeat in VASP isn't wholly independent.", "warnings": ["The 4f electrons of Er are held in the core, as for a trivalent atom, by pslibrary's PAW files with an added f projector that was set by agreement with VASP.", "Nothing tests how far the two crystals would react in time, or whether this interface could be grown. Other faces, endings or oxygen contents can give very different values."], "substrate": {"formula": "Ta2C", "space_group": "P-3m1", "lattice_lengths_A": [3.103, 3.103, 4.935], "face": "(0001)", "cells_in_the_ending": 1, "outer_planes_before_relaxing": "Ta, C at 1.3 Å, Ta at 2.5 Å", "on_the_relaxed_bare_face": "each element's outermost atom lies at a depth of 0.0 Å for Ta and 1.2 Å for C", "bare_work_function_eV": 5.05}, "film": {"formula": "Er", "space_group": "P6_3/mmc", "lattice_lengths_A": [3.568, 3.568, 5.516], "face": "(0001)", "cells_in_the_ending": 1, "outer_planes_before_relaxing": "Er, Er at 2.8 Å", "note": "The lattice lengths are the unstrained crystal's, and the bare levels the strained film's.", "bare_work_function_eV": 3.37}, "fit": "3 cells of Er(0001) on 4 of Ta₂C(0001), with [01-10] along [11-20], in 33.3 Å² and 51 atoms; the film is strained by +0.4% and +0.4% in the plane and −0.3% along its normal", "values": {"work_of_separation_J_per_m2": 3.56, "shortest_distance_across_A": 2.97, "contact_potential_eV": -1.68}, "standard_errors": {}, "definitions": {"work_of_separation_J_per_m2": "The energy to part the interface into two relaxed slabs, with the film still strained.", "shortest_distance_across_A": "The shortest distance between an atom of the substrate and one of the film.", "contact_potential_eV": "The film's work function less the substrate's, on the bare faces that join."}, "search": ["the learned potential PET-MAD, with D3's dispersion, relaxed 32 placings, and has a work of separation of 3.58 J/m² for this one", "Ta₂C ends, before relaxing and in one cell of its face, in Ta, C at 1.3 Å, Ta at 2.5 Å", "Er ends, before relaxing and in one cell of its face, in Er, Er at 2.8 Å", "the potential has no spin, and was given Y in place of Er"], "other_endings": [], "bonding": "shortest distance across 2.97 Å (Er–Ta, the film's atom first); contacts within 1.17 times their covalent radii and 0.7 Å of both atoms' shortest: Er–Ta 18.0 per nm² at 2.97–3.35 Å", "structure": {"cell_A": [[6.205, 0.0, 0.0], [-3.103, 5.374, 0.0], [0.0, 0.0, 40.32]], "symbols": "Ta C Ta Ta C Ta Ta C Ta Ta C Ta Ta C Ta Ta C Ta Ta C Ta Ta C Ta Ta C Ta Ta C Ta Ta C Ta Ta C Ta Er Er Er Er Er Er Er Er Er Er Er Er Er Er Er", "substrate_atoms": 36, "positions_from_the_learned_potential_A": [[1.55, 0.9, 6.9], [0.0, 0.0, 8.17], [0.01, 1.8, 9.41], [1.55, 0.9, 11.83], [0.0, 0.0, 13.08], [0.0, 1.79, 14.33], [1.56, 0.89, 16.75], [-3.1, 5.37, 18.02], [-0.05, 1.8, 19.23], [0.0, 3.59, 6.9], [-1.55, 2.69, 8.17], [-1.55, 4.48, 9.41], [0.0, 3.58, 11.83], [-1.55, 2.69, 13.08], [-1.55, 4.48, 14.33], [0.0, 3.58, 16.74], [4.65, 2.7, 18.0], [-1.52, 4.52, 19.24], [4.66, 0.9, 6.9], [3.11, 0.0, 8.17], [3.11, 1.8, 9.41], [4.65, 0.9, 11.83], [3.1, -0.0, 13.08], [3.1, 1.79, 14.33], [4.66, 0.9, 16.75], [0.03, 5.37, 18.0], [3.11, 1.78, 19.27], [3.1, 3.59, 6.9], [1.56, 2.69, 8.17], [1.56, 4.48, 9.41], [3.1, 3.58, 11.83], [1.55, 2.69, 13.08], [1.55, 4.48, 14.33], [3.1, 3.58, 16.75], [1.55, 2.66, 18.0], [1.58, 4.42, 19.23], [1.04, 1.69, 33.42], [-1.04, 5.28, 30.66], [1.04, 1.71, 27.78], [-1.04, 5.28, 24.89], [1.15, 1.68, 21.95], [4.14, 3.49, 33.42], [5.17, 1.7, 30.66], [4.14, 3.5, 27.78], [5.18, 1.71, 24.89], [4.07, 3.42, 21.95], [1.04, 5.28, 33.42], [2.07, 3.49, 30.66], [1.04, 5.29, 27.78], [2.07, 3.5, 24.89], [4.08, 0.02, 21.97]], "relaxed_positions_A": [[1.55, 0.9, 6.9], [0.0, 0.0, 8.17], [0.01, 1.8, 9.41], [1.55, 0.9, 11.83], [0.0, 0.0, 13.08], [0.0, 1.79, 14.33], [1.55, 0.89, 16.78], [-3.1, 5.37, 18.03], [-0.04, 1.8, 19.25], [0.0, 3.59, 6.9], [-1.55, 2.69, 8.17], [-1.55, 4.48, 9.41], [0.0, 3.58, 11.83], [-1.55, 2.69, 13.08], [-1.55, 4.48, 14.33], [-0.0, 3.58, 16.77], [4.64, 2.7, 18.01], [-1.54, 4.5, 19.25], [4.66, 0.9, 6.9], [3.11, 0.0, 8.17], [3.11, 1.8, 9.41], [4.65, 0.9, 11.83], [3.1, 0.0, 13.08], [3.1, 1.79, 14.33], [4.65, 0.9, 16.78], [0.01, 5.38, 18.02], [3.1, 1.79, 19.31], [3.1, 3.59, 6.9], [1.56, 2.69, 8.17], [1.56, 4.48, 9.41], [3.1, 3.58, 11.83], [1.55, 2.69, 13.08], [1.55, 4.48, 14.33], [3.1, 3.58, 16.78], [1.54, 2.67, 18.02], [1.56, 4.45, 19.24], [1.03, 1.71, 33.19], [-1.04, 5.3, 30.43], [1.03, 1.72, 27.55], [-1.04, 5.3, 24.81], [1.14, 1.71, 21.99], [4.13, 3.5, 33.19], [5.17, 1.72, 30.43], [4.14, 3.52, 27.55], [5.17, 1.72, 24.82], [4.07, 3.45, 22.0], [1.03, 5.29, 33.19], [2.06, 3.51, 30.43], [1.03, 5.31, 27.55], [2.06, 3.51, 24.82], [4.09, 0.05, 21.99]], "largest_force_eV_per_A": 0.02}, "run_times": ["structure search with the learned potential PET-MAD and D3 (51 atoms): 84 s on 16 vCPUs (Intel Xeon).", "r²SCAN+rVV10 relaxation of a slab in our DFT code, 3 runs (15 to 51 atoms): 53 to 220 s each on 16 vCPUs (Intel Xeon).", "r²SCAN+rVV10 single point of a slab in our DFT code, 3 runs (15 to 51 atoms): 37 to 163 s each on 16 vCPUs (Intel Xeon)."]}